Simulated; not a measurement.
{"formula": "Ba2RhOF6", "space_group": "Cc", "property": "relaxed structure and formation energy", "method": {"name": "r²SCAN", "program": "dft", "known_error": "On oxides and halides in our tests, it missed measured formation enthalpies by 0.07 eV per atom and volumes by 1% on average. Its competing phases and elements may have used any of our builds. Put on one zero, their energies agreed within 0.13 meV per atom in nine of ten, but about one magnetic run in fifty ended in another state."}, "notes": ["A learned potential took the relaxation's first steps, and DFT finished it. No distortion of lower symmetry was looked for, except any that an order of spins or orbitals brings, so the crystal may be unstable against one.", "The hull is built from a list of measured and predicted phases of these elements, in the same method. Most of those were relaxed by a learned potential and then loosely by DFT, which in a few left the potential's cell as it was.", "In our tests the cohesive energies of 22 transition metals missed by 0.4 eV per atom on average, and a compound carries its elements' errors in proportion.", "A label such as Ba1 counts that element's sites, in the structure's order.", "The formation energy is relative to bcc Ba, fcc Rh, O₂ molecules and F₂ molecules.", "Our list of phases has no other structure of this formula, so none was compared.", "r²SCAN can choose the wrong magnetic order, or give one to a crystal that really has none."], "caution": "Some of these results are doubtful; see the notes after them.", "values": {"formation_energy_eV_per_atom": -3.128, "energy_above_hull_meV_per_atom": 3, "cohesive_energy_eV_per_atom": 4.89, "band_gap_eV": 0.48, "gap_is_direct": false, "least_direct_gap_eV": 0.59, "density_g_per_cm3": 5.48, "volume_Å3_per_atom": 15.37, "magnetic_order": "antiferromagnetic", "kind_of_order_is_decided_in_this_method": true, "net_moment_μB_per_formula_unit": 0.0, "dimensions_of_bonding": 3, "is_polar": true, "nearest_neighbours_Å": {"Rh–O": 1.88, "Rh–F": 1.96, "Ba–F": 2.6}, "neighbours": {"Ba1": "10 F at 2.64 to 3.02 Å", "Ba2": "9 F at 2.60 to 2.98 Å and 1 O at 2.86 Å [1 more O at 3.27 Å]", "Rh": "2 O at 1.88 and 1.90 Å and 4 F (2 at 1.96, 1 at 1.98 and 1 at 1.99 Å) [RhO₂F₄ octahedron, angles 84 to 94°]", "O": "2 Rh at 1.88 and 1.90 Å (137° apart) and 1 Ba at 2.86 Å", "F1 and F5": "4 Ba at 2.60 to 2.84 Å", "F2, F3 and F4": "1 Rh at 1.96 to 1.99 Å and 3 Ba at 2.68 to 3.02 Å", "F6": "1 Rh at 1.96 Å and 2 Ba at 2.72 and 2.82 Å"}, "shortest_distances_of_other_pairs_Å": {"Rh–Rh": 3.52, "Ba–Rh": 3.7, "Ba–Ba": 3.92}, "lowest_mixture_of_other_formulas": [{"formula": "BaRhOF4", "space_group": "Pbcm", "share_of_atoms": 0.7, "formation_energy_eV_per_atom": -2.681, "structure_is_by_analogy": true}, {"formula": "BaF2", "space_group": "Fm-3m", "share_of_atoms": 0.3, "formation_energy_eV_per_atom": -4.183, "structure_is_from": "the Materials Project"}], "energy_above_that_mixture_meV_per_atom": 3}, "structure": {"cell": {"a": 11.445, "b": 9.377, "c": 7.035, "beta": 125.48}, "sites": [["Ba", "4a", 0, 0.1208, 0], ["Ba", "4a", 0.2022, 0.3291, 0.6559], ["Rh", "4a", 0.3762, 0.003, 0.5402], ["O", "4a", 0.368, 0.0738, 0.783], ["F", "4a", 0.0026, 0.1479, 0.3754], ["F", "4a", 0.0635, 0.4082, 0.1753], ["F", "4a", 0.1863, 0.089, 0.8893], ["F", "4a", 0.2796, 0.185, 0.3779], ["F", "4a", 0.318, 0.4619, 0.0504], ["F", "4a", 0.4762, 0.1721, 0.2089]], "relaxed_in": "r²SCAN", "before_relaxation": {"source": "a guess, made by putting other elements into another crystal's structure, and relaxing or resizing it with learned potentials", "space_group": "Cc", "cell": {"a": 11.444, "b": 9.402, "c": 7.045, "beta": 125.63}, "sites": [["Ba", "4a", 0, 0.1204, 0], ["Ba", "4a", 0.2023, 0.3286, 0.6548], ["Rh", "4a", 0.3771, 0.0026, 0.5398], ["O", "4a", 0.373, 0.0732, 0.7868], ["F", "4a", 0.0053, 0.1461, 0.3762], ["F", "4a", 0.065, 0.4067, 0.1759], ["F", "4a", 0.1874, 0.0908, 0.8906], ["F", "4a", 0.2808, 0.1845, 0.3769], ["F", "4a", 0.3174, 0.4615, 0.049], ["F", "4a", 0.4781, 0.172, 0.2092]]}}, "notes_on_the_results": {"notes": ["Through its 10 F, Ba1 shares faces with 5 Ba, edges with 2 Ba and 2 Rh, and corners with 4 Ba and 2 Rh. Through its 1 O and 9 F, Ba2 shares faces with 3 Ba, edges with 4 Ba and 3 Rh, and corners with 4 Ba and 1 Rh. Through its 2 O and 4 F, Rh shares edges with 5 Ba, and corners with 3 Ba and 2 Rh (Rh–O–Rh 137°).", "The relaxed crystal is itself among the listed phases, one built by analogy with a form of Ba₂TiOF₆.", "The band gap is indirect, from a point near k = (0.09, 0.56, 0.3) to the zone-boundary point k = (0, 0, 0.5). The least direct gap lies at the zone-boundary point k = (0, 0, 0.5). Here k is in the reciprocal axes of the conventional cell.", "In r²SCAN, a gap as narrow as this crystal's is often half the real one, or less."]}, "run_times": {"relaxation_and_ground_state": ["The learned potential PET-MAD, first guess at the structure, which DFT may not use (20 atoms): 13 s on 4 vCPUs (AMD EPYC).", "r²SCAN single point (20 atoms, 32 k-points, spin-polarised): 54 s on 4 vCPUs (AMD EPYC).", "r²SCAN single point, 14 runs: from 12 s (20 atoms, 100 k-points, light settings) to 74 s (40 atoms, 50 k-points, spin-polarised, light settings) on 16 vCPUs (AMD EPYC), summing to 10 min.", "r²SCAN relaxation, 7 runs: from 31 s (20 atoms, 140 k-points, 5 steps) to 3.9 min (40 atoms, 75 k-points, spin-polarised, 8 steps) on 16 vCPUs (AMD EPYC), summing to 13 min.", "r²SCAN single point with band energies, 4 runs (20 atoms, 140 k-points, spin-polarised): from 53 s (bands at 10 k-points) to 2.2 min (bands at 186 k-points) on 16 vCPUs (AMD EPYC), summing to 5.5 min.", "Together these used 7.6 vCPU-hours."]}}